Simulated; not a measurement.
{"formula": "MgZr3", "space_group": "Pmmn", "property": "electric field gradients and quadrupole couplings", "method": {"name": "r²SCAN", "program": "dft", "known_error": "In our tests on 74 crystals, 83 quadrupole couplings of various elements lay typically 10% from the measured ones, and within 25% four times in five, though small ones can be far off."}, "notes": ["The gradients are for atoms at rest. Vzz is the tensor's principal value of largest size. A coupling is the size of eQVzz/h, for the isotope's tabulated quadrupole moment Q (Stone, IAEA, INDC(NDS)-0833, 2021). A site's number counts its element's sites in the structure's order."], "caution": "Some of these results are doubtful; see the notes after them.", "values": {"sites": {"Mg": {"Vzz_1e21_V_per_m2": -0.47, "asymmetry": 0.11, "Vzz_axis": "along b (towards a neighbouring Zr)", "isotope": "25Mg", "quadrupole_coupling_size_MHz": 2.25, "highest_NQR_line_MHz": 0.674}, "Zr1": {"Vzz_1e21_V_per_m2": -3.13, "asymmetry": 0.28, "isotope": "91Zr", "quadrupole_coupling_size_MHz": 13.3, "highest_NQR_line_MHz": 3.93}, "Zr2": {"Vzz_1e21_V_per_m2": -0.87, "asymmetry": 0.37, "isotope": "91Zr", "quadrupole_coupling_size_MHz": 3.72, "highest_NQR_line_MHz": 1.09}}}, "structure": {"origin_choice": 2, "cell": {"a": 5.186, "b": 6.271, "c": 5.59}, "sites": [["Mg", "2a", 0.25, 0.25, 0.163], ["Zr", "2b", 0.25, 0.75, 0.1548], ["Zr", "4e", 0.25, 0.5021, 0.6598]], "relaxed_in": "r²SCAN", "starting_structure": "a calculated one from the Open Quantum Materials Database"}, "ground_state": {"method": "r²SCAN", "program": "dft", "energy_above_hull_meV_per_atom": 63, "magnetic_order": "none"}, "notes_on_the_results": {"notes": ["At Zr1 and Zr2, a coarser mesh of k-points may change the gradient by up to a quarter, or by 0.04 × 10²¹ V/m² where it is small.", "The remaining notes are on the crystal's structure and ground state.", "Another structure of this formula, one from Alexandria in space group P4/mmm, lies 29 meV per atom below the crystal."]}, "run_times": {"this_property": ["r²SCAN single point with electric field gradients, 2 runs (8 atoms): 15 s (1,008 k-points) and 27 s (2,160 k-points) on 16 vCPUs (Intel Xeon)."]}}